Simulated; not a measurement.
{"formula": "Sr2FeO3S", "space_group": "P4/nmm", "property": "magnetic ground state among collinear orders", "method": {"name": "r²SCAN", "program": "dft", "known_error": "On oxides and halides that come out as metals without a U in our tests, it told rightly whether a magnet has a net moment or is an antiferromagnet in 25 of 44, and gave moments to 32 of 38 that have no magnetic order. Its competing phases and elements may have used any of our builds. Put on one zero, their energies agreed within 0.13 meV per atom in nine of ten, but about one magnetic run in fifty ended in another state."}, "notes": ["The moments are spins alone, and a site's is that within a sphere whose radius is about 0.4 of its atom's shortest bond.", "A label such as O1 counts that element's sites, in the structure's order.", "The polarisation is averaged over about 0.1 eV.", "Moments that are too large can reverse the polarisation's sign, as they do in iron.", "In our tests r²SCAN made most magnetic metals' net moments too large, a few by over half. A weak moment can be several times too large, and even a large one may not be real.", "Without a U, r²SCAN can turn an insulating oxide or halide with moments into a metal."], "caution": "Some of these results are doubtful; see the notes after them.", "values": {"magnetic_order": "ferromagnetic", "kind_of_order_is_decided_in_this_method": false, "net_moment_μB_per_formula_unit": 3.96, "magnetisation_T": 0.43, "site_moments_μB": {"Fe": 3.25, "O1": 0.14, "O2": 0.13, "S": -0.05}, "spin_polarisation_at_fermi_level_percent": 53, "list_of_orders": [{"order": "parallel spins", "energy_meV_per_magnetic_atom": 0}, {"order": "spins opposed in none of the Fe–Fe pairs at 3.97 Å, all at 6.64 Å and none at 8.01 Å", "energy_meV_per_magnetic_atom": 1.6}, {"order": "spins opposed in none of the Fe–Fe pairs at 3.97 Å, none at 6.64 Å and all at 8.01 Å", "energy_meV_per_magnetic_atom": 10.9}, {"order": "spins opposed in none of the Fe–Fe pairs at 3.97 Å, all at 6.64 Å and all at 8.01 Å", "energy_meV_per_magnetic_atom": 18.2}, {"order": "spins opposed in all of the Fe–Fe pairs at 3.97 Å, half at 6.64 Å and half at 8.01 Å", "energy_meV_per_magnetic_atom": 167}]}, "structure": {"origin_choice": 2, "cell": {"a": 3.969, "c": 13.521}, "sites": [["Sr", "2c", 0.25, 0.25, 0.0998], ["Sr", "2c", 0.25, 0.25, 0.3601], ["Fe", "2c", 0.25, 0.25, 0.7776], ["O", "2c", 0.25, 0.25, 0.917], ["O", "4f", 0.75, 0.25, 0.2256], ["S", "2c", 0.25, 0.25, 0.5969]], "relaxed_in": "r²SCAN", "starting_structure": "a calculated one from the Alexandria database"}, "ground_state": {"method": "r²SCAN", "program": "dft", "energy_above_hull_meV_per_atom": 155}, "notes_on_the_results": {"notes": ["By their coarse meshes of k-points, the list's energies can be several meV off.", "The magnetic order is undecided, since the lowest states are too close to rank with confidence. One of them has opposed spins and no net moment, and the values are for another. The pairs that O bridges at over 140° are Fe–O–Fe at 3.97 Å (177°).", "No state is clearly lower than this one, of those found from seven collinear starts. The list's distances and energies, per Fe, are from rougher runs with fewer k-points, on the structure relaxed from parallel spins. With the full k-points, and relaxed only where that promised a gain, the best other state lies 0.3 meV per Fe lower. That is so slight that parallel spins are shown by convention. The list leaves out further states, from +91 up.", "It isn't a half-metal: the minority spin has a gap of 0.22 eV, but the Fermi level lies 0.14 eV above it."]}}